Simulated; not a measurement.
{"formula": "MgMnV(PO4)2F2", "space_group": "P-1", "property": "altermagnetism and spin splitting", "method": {"name": "r²SCAN+U (U = 1.7 eV on Mn and 1 eV on V)", "program": "dft", "known_error": "Its classing of a given order agreed with a second analysis for all 137 antiferromagnets in our tests, so it is as sure as the calculated order and structure."}, "notes": ["These values belong to the calculated collinear order, which may well not be the real one, and another order would have others.", "The remaining notes are on the crystal's structure and ground state.", "In our tests on oxides, the gap in r²SCAN with a U missed measured ones by 0.5 eV on average, and was about as often too wide as too narrow.", "r²SCAN+U can choose the wrong magnetic order, or give one to a crystal that really has none."], "structure": {"cell": {"a": 5.205, "b": 5.374, "c": 7.269, "alpha": 69.09, "beta": 70.59, "gamma": 89.32}, "sites": [["Mg", "1a", 0, 0, 0], ["Mn", "1c", 0, 0.5, 0], ["V", "1f", 0.5, 0, 0.5], ["P", "2i", 0.389, 0.6331, 0.2519], ["O", "2i", 0.1764, 0.6901, 0.1443], ["O", "2i", 0.318, 0.2816, 0.9099], ["O", "2i", 0.3466, 0.3351, 0.3884], ["O", "2i", 0.346, 0.8175, 0.3823], ["F", "2i", 0.1693, 0.8909, 0.7505]], "relaxed_in": "r²SCAN+U (U = 1.7 eV on Mn and 1 eV on V)", "starting_structure": "a calculated one from the Materials Project"}, "values": {"is_altermagnet": false, "largest_spin_moment_within_a_sphere_μB": 4.16}, "ground_state": {"method": "r²SCAN+U", "program": "dft", "energy_above_hull_meV_per_atom": 50, "magnetic_order": "antiferromagnetic"}, "notes_on_the_results": {"notes": ["In the calculated order, spins are opposed in all of the Mn–V pairs at 3.76 Å and in all at 5.13 Å. The real crystal's pattern can be another.", "It isn't an altermagnet, since a translation takes one spin's atoms to the other's, which makes the two spins' bands the same at every k-point. None of the orders that were searched is one."]}}